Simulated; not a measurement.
{"formula": "Mg6AuIn", "space_group": "P4/mmm", "property": "optical response and colour of a metal", "method": {"name": "r²SCAN", "program": "dft", "known_error": "In our tests on 21 metals, its reflectance near 633 nm missed the measured one by 4 percentage points in the median, but by 19 to 28 in copper, TiN and AuAl₂, and in an earlier test by 38 in VN."}, "notes": ["The spectrum is that of independent particles, without local fields or spin–orbit coupling. The free electrons' damping isn't calculated, but taken as 0.1 eV. The transitions between bands are smeared by 0.1 eV, and their lifetimes, which would smooth peaks and dips, are left out.", "A reflectance is a flat surface's at normal incidence, and the colour is that of its mirror reflection in daylight. They and ε are means over polarisations. The film is free-standing and has that mean ε, and the sunlight is AM1.5G. The sphere is far smaller than the wavelength, and a value for a range is a mean over photon energy.", "The lowest plasmon is taken as the first energy at which ε₁ rises through zero with an ε₂ under 2, or under 5 if that zero is sharp. The strongest peak of energy loss can lie far higher. Over 8 eV ε₁ often grazes zero, so the plasmon can be many eV wide, and another zero could have counted. Its energy hasn't been tested against measurement."], "structure": {"cell": {"a": 4.396, "c": 8.477}, "sites": [["Mg", "1a", 0, 0, 0], ["Mg", "1b", 0, 0, 0.5], ["Mg", "4i", 0, 0.5, 0.2344], ["Au", "1c", 0.5, 0.5, 0], ["In", "1d", 0.5, 0.5, 0.5]], "relaxed_in": "r²SCAN", "starting_structure": "a calculated one from the Alexandria database"}, "values": {"unscreened_plasma_energy_of_free_electrons_eV": 7.09, "polarisation_of_plasmon_and_onset": "none, as they are those of the mean ε", "lowest_plasmon_eV": 10.87, "interband_onset_eV": null, "reflectance_percent": {"450 nm": 81, "550 nm": 82, "633 nm": 81, "650 nm": 81}, "permittivity_at_633_nm": {"ε1": -25, "ε2": 19}, "interband_ε2": {"0.5 eV": 148, "0.75 eV": 47, "1 eV": 29, "1.25 eV": 32, "1.5 eV": 38, "2 eV": 18, "3 eV": 6.3, "5 eV": 1.6}, "plasmonic_quality_−ε1/ε2_at_633_nm": 1.4, "colour_CIELAB": {"L*": 92, "a*": -1, "b*": 0, "C*": 1}, "sunlight_absorbed_by_an_opaque_piece_percent": 18, "daylight_through_a_10_nm_film_percent": 19, "width_of_hyperbolic_range_eV": 0.0, "absorption_of_a_small_sphere_in_water_um2_per_um3": {"400 to 700 nm": 8.8, "700 to 1350 nm": 2.3}, "mean_interband_ε2_from_800_to_2500_nm": 48}, "ground_state": {"method": "r²SCAN", "program": "dft", "energy_above_hull_meV_per_atom": 56, "magnetic_order": "none"}, "notes_on_the_results": {"notes": ["With the transitions between bands, the lowest plasmon lies at 10.87 eV, where the mean ε₁ rises through zero and ε₂, with the free electrons' part, is 0.45.", "Up to 8 eV, the mean ε₂ of the transitions between bands has a local peak of 40 at 1.4 eV. It is already over 1 at 0.3 eV, the lowest energy that is looked at, so no onset is given. A clear window, in which it stays under 1 just above the plasmon, is looked for only where the plasmon lies under 5 eV.", "The absorption of a small sphere of it in water has no strong, clear peak between 0.5 and 5 eV, but rises to 292 μm² per μm³ by 5 eV. The sphere's plasmon needs ε₁ near −3.5 and a small ε₂."]}, "run_times": {"this_property": ["r²SCAN single point with independent-particle optics (8 atoms, 384 k-points, 192-point k-mesh for the optics, 98 bands, k·p interpolation between the k-points): 78 s on 4 vCPUs (Intel Xeon)."]}}